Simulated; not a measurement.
{"material": "Rh(001) on O-ended PtCoO₂(01−11) (delafossite structure)", "family": "metal films on metallic oxides", "design": {"metal": "Rh(001)", "substrate": "PtCoO2(01-11):O"}, "interface": "Rh(001) on O-ended PtCoO₂(01−11) (delafossite structure)", "metal_structure": "fcc", "model": "A clean film on a clean face, at 0 K. It is strained to a common cell with at least six of its atoms to a layer, and never to a smaller one or a multiple of that, even where the two lattices match, so it usually meets the face at many different sites. The work of adhesion is the work to part them, or twice the metal's surface energy if that is less. The contact angle follows from it by the Young–Dupré equation.", "method": "r²SCAN+rVV10 with PAW at 450 eV, in the DFT code. The learned potential PET-MAD searched for the face's reconstruction and the film's placing, and DFT relaxed the lowest that it found, with the ceramic's lower half held and the film's outer layers rigid. There is no dipole correction. Each material's crystal and surface energy, and an insulator's band edges, were calculated once beforehand, and aren't among this design's timed runs.", "check_against_measurements": {"summary": "No measurement of wetting was found for these crystals, so the values are unchecked. On insulating oxides and halides, the same method's changes were 0.73 J/m² off, against 0.84 for predicting none.", "properties": {}}, "known_limit": "There is no Hubbard U, and no spin unless the metal is a magnet, so the oxide's metal ions at the cut face may be poorly described.", "warnings": ["This face's ending names its highest atoms, or an ionic crystal's highest cation, which needn't make up its whole outer plane.", "To fit the cell, the film is strained by over 7% in one direction, far more than a thick film would hold. The work to part is that strained film's, while the metal's surface energy, which sets the contact angle and caps the work of adhesion, is the unstrained one."], "work_of_adhesion_J_per_m2": 2.76, "work_to_part_J_per_m2": 2.76, "work_to_part_before_sides_relax_J_per_m2": 3.43, "work_to_part_by_PET_MAD_J_per_m2": 2.19, "given_back_as_sides_relax_J_per_m2": {"film": 0.39, "ceramic": 0.28}, "contact_angle_degrees": 96, "metal_surface_energy_J_per_m2": 3.08, "ceramic_surface_energy_mean_of_both_faces_J_per_m2": 2.37, "first_layer_above_highest_ceramic_atom_angstrom": 1.52, "first_layer_to_nearest_ceramic_atom": {"Rh–Co": {"least_angstrom": 2.47, "mean_angstrom": 3.24, "film_atoms": 14, "film_atoms_near_the_least": 3, "near_means_within_angstrom": 0.35}, "Rh–O": {"least_angstrom": 1.96, "mean_angstrom": 2.55, "film_atoms": 14, "film_atoms_near_the_least": 6, "near_means_within_angstrom": 0.35}, "Rh–Pt": {"least_angstrom": 2.44, "mean_angstrom": 3.05, "film_atoms": 14, "film_atoms_near_the_least": 6, "near_means_within_angstrom": 0.35}}, "in_the_top_angstrom_of_a_cell_of_the_bare_face": "3 O, 1 Pt and 1 Co", "area_angstrom2": 100.8, "film_principal_strains": [0.0741, -0.0656], "angle_as_laid_between_film_shortest_in_plane_bond_and_face_shortest_repeat_degrees": 29.0, "k_mesh": [5, 2, 1], "crystals": ["PtCoO₂ is indexed in R-3m, with a = 2.811 Å, c = 17.763 Å, as DFT relaxed it. It started from the Materials Project's entry mp-19210, which PET-MAD relaxed first."], "structure_relaxed_by_PET_MAD": {"cell_angstrom": [[0.439, -5.606, 0.0], [17.765, 2.803, 0.0], [0.0, 0.0, 26.628]], "elements": ["Co", "Co", "O", "O", "Pt", "Pt", "O", "O", "Co", "Co", "O", "O", "Pt", "Pt", "O", "O", "Co", "Co", "O", "O", "Pt", "Pt", "O", "O", "Co", "Co", "O", "O", "Pt", "Pt", "O", "O", "Co", "Co", "O", "O", "Pt", "Pt", "O", "O", "Co", "Co", "O", "O", "Pt", "Pt", "O", "O", "Co", "Co", "O", "O", "Pt", "Pt", "O", "O", "Co", "Co", "O", "O", "Pt", "Pt", "O", "O", "Co", "Co", "O", "O", "Pt", "Pt", "O", "O", "Co", "Co", "O", "O", "Pt", "Pt", "O", "O", "Co", "Co", "O", "O", "Pt", "Pt", "O", "O", "Rh", "Rh", "Rh", "Rh", "Rh", "Rh", "Rh", "Rh", "Rh", "Rh", "Rh", "Rh", "Rh", "Rh", "Rh", "Rh", "Rh", "Rh", "Rh", "Rh", "Rh", "Rh", "Rh", "Rh", "Rh", "Rh", "Rh", "Rh", "Rh", "Rh", "Rh", "Rh", "Rh", "Rh", "Rh", "Rh", "Rh", "Rh", "Rh", "Rh", "Rh", "Rh", "Rh", "Rh", "Rh", "Rh", "Rh", "Rh", "Rh", "Rh", "Rh", "Rh", "Rh", "Rh", "Rh", "Rh"], "positions_angstrom": [[9.431, -3.489, 5.5], [9.211, -0.686, 5.5], [14.099, 1.105, 5.539], [14.318, -1.698, 5.539], [12.17, 0.954, 5.855], [12.39, -1.849, 5.855], [10.164, 0.798, 6.032], [10.384, -2.005, 6.032], [15.411, -3.022, 6.208], [15.191, -0.22, 6.208], [2.602, -4.026, 6.358], [2.383, -1.223, 6.358], [0.674, -4.178, 6.679], [0.455, -1.375, 6.679], [16.217, 1.271, 6.847], [16.437, -1.532, 6.847], [3.262, 0.256, 7.014], [3.482, -2.547, 7.014], [8.669, -3.55, 7.162], [8.45, -0.747, 7.162], [6.712, -3.704, 7.443], [6.492, -0.901, 7.443], [4.732, -3.859, 7.647], [4.512, -1.056, 7.647], [9.426, 0.739, 7.807], [9.646, -2.063, 7.807], [14.764, -3.073, 7.95], [14.544, -0.27, 7.95], [12.799, -3.226, 8.217], [12.579, -0.424, 8.217], [10.829, -3.38, 8.471], [10.61, -0.578, 8.471], [15.505, 1.216, 8.6], [15.725, -1.587, 8.6], [2.624, 0.206, 8.758], [2.844, -2.597, 8.758], [0.658, 0.052, 9.023], [0.878, -2.751, 9.023], [16.894, -2.905, 9.287], [16.674, -0.103, 9.287], [4.023, -3.915, 9.418], [3.803, -1.112, 9.418], [8.696, 0.682, 9.549], [8.916, -2.121, 9.549], [6.727, 0.527, 9.82], [6.947, -2.275, 9.82], [4.753, 0.372, 10.118], [4.972, -2.425, 10.126], [10.083, -3.427, 10.252], [9.858, -0.628, 10.257], [14.731, 1.143, 10.328], [14.951, -1.66, 10.327], [12.761, 0.996, 10.624], [12.978, -1.801, 10.635], [10.799, 0.857, 10.95], [11.015, -1.939, 10.961], [16.125, -2.98, 10.974], [15.903, -0.181, 10.973], [3.322, -3.96, 11.174], [3.098, -1.163, 11.182], [1.329, -4.132, 11.297], [1.109, -1.346, 11.31], [16.869, 1.298, 11.585], [17.099, -1.496, 11.568], [4.077, 0.33, 11.923], [4.3, -2.47, 11.942], [9.344, -3.438, 12.003], [9.125, -0.665, 12.027], [7.367, -3.606, 12.256], [7.16, -0.814, 12.323], [5.455, -3.792, 12.541], [5.23, -0.969, 12.598], [10.015, 0.837, 12.74], [10.271, -1.968, 12.776], [15.35, -3.041, 12.71], [15.137, -0.268, 12.715], [13.382, -3.196, 13.025], [13.176, -0.391, 13.077], [11.402, -3.308, 13.396], [11.202, -0.466, 13.413], [16.093, 1.233, 13.328], [16.35, -1.564, 13.334], [3.254, 0.305, 13.604], [3.511, -2.589, 13.654], [1.306, 0.055, 13.541], [1.555, -2.769, 13.601], [17.54, -2.907, 13.786], [17.332, -0.075, 13.82], [14.342, -4.412, 15.293], [13.029, -2.144, 15.422], [11.853, -5.675, 15.406], [16.774, -3.176, 15.592], [15.326, -0.985, 15.53], [19.353, -1.866, 15.847], [18.247, -5.386, 15.728], [23.992, -2.985, 15.112], [22.044, -1.008, 15.233], [21.514, -3.911, 15.083], [26.137, -1.79, 14.502], [24.514, 0.15, 15.257], [28.303, -0.537, 15.262], [27.161, -4.026, 15.275], [13.802, -6.086, 17.333], [12.426, -3.896, 17.253], [10.922, -1.746, 17.314], [16.251, -4.896, 17.394], [14.825, -2.717, 17.324], [18.749, -3.68, 17.446], [17.252, -1.486, 17.447], [23.054, -4.677, 17.06], [21.303, -2.582, 17.342], [20.167, 0.102, 17.072], [25.398, -3.492, 17.227], [23.711, -1.419, 17.225], [27.802, -2.309, 17.231], [26.287, -0.202, 17.169], [14.325, -4.396, 19.234], [12.868, -2.194, 19.234], [11.85, -5.597, 19.234], [16.8, -3.195, 19.234], [15.343, -0.992, 19.234], [19.276, -1.994, 19.234], [18.258, -5.397, 19.234], [23.208, -2.994, 19.234], [21.75, -0.792, 19.234], [20.733, -4.196, 19.234], [25.683, -1.793, 19.234], [24.226, 0.409, 19.234], [28.158, -0.592, 19.234], [27.14, -3.995, 19.234], [13.816, -6.098, 21.128], [12.359, -3.895, 21.128], [10.902, -1.693, 21.128], [16.292, -4.896, 21.128], [14.834, -2.694, 21.128], [18.767, -3.695, 21.128], [17.309, -1.493, 21.128], [22.699, -4.696, 21.128], [21.242, -2.494, 21.128], [19.784, -0.292, 21.128], [25.174, -3.495, 21.128], [23.717, -1.293, 21.128], [27.649, -2.294, 21.128], [26.192, -0.092, 21.128]]}, "structure_relaxed_by_DFT": {"cell_angstrom": [[0.439, -5.606, 0.0], [17.765, 2.803, 0.0], [0.0, 0.0, 26.628]], "elements": ["Co", "Co", "O", "O", "Pt", "Pt", "O", "O", "Co", "Co", "O", "O", "Pt", "Pt", "O", "O", "Co", "Co", "O", "O", "Pt", "Pt", "O", "O", "Co", "Co", "O", "O", "Pt", "Pt", "O", "O", "Co", "Co", "O", "O", "Pt", "Pt", "O", "O", "Co", "Co", "O", "O", "Pt", "Pt", "O", "O", "Co", "Co", "O", "O", "Pt", "Pt", "O", "O", "Co", "Co", "O", "O", "Pt", "Pt", "O", "O", "Co", "Co", "O", "O", "Pt", "Pt", "O", "O", "Co", "Co", "O", "O", "Pt", "Pt", "O", "O", "Co", "Co", "O", "O", "Pt", "Pt", "O", "O", "Rh", "Rh", "Rh", "Rh", "Rh", "Rh", "Rh", "Rh", "Rh", "Rh", "Rh", "Rh", "Rh", "Rh", "Rh", "Rh", "Rh", "Rh", "Rh", "Rh", "Rh", "Rh", "Rh", "Rh", "Rh", "Rh", "Rh", "Rh", "Rh", "Rh", "Rh", "Rh", "Rh", "Rh", "Rh", "Rh", "Rh", "Rh", "Rh", "Rh", "Rh", "Rh", "Rh", "Rh", "Rh", "Rh", "Rh", "Rh", "Rh", "Rh", "Rh", "Rh", "Rh", "Rh", "Rh", "Rh"], "positions_angstrom": [[9.431, -3.489, 5.5], [9.211, -0.686, 5.5], [14.099, 1.105, 5.539], [14.318, -1.698, 5.539], [12.17, 0.954, 5.855], [12.39, -1.849, 5.855], [10.164, 0.798, 6.032], [10.384, -2.005, 6.032], [15.411, -3.022, 6.208], [15.191, -0.22, 6.208], [2.602, -4.026, 6.358], [2.383, -1.223, 6.358], [0.674, -4.178, 6.679], [0.455, -1.375, 6.679], [16.217, 1.271, 6.847], [16.437, -1.532, 6.847], [3.262, 0.256, 7.014], [3.482, -2.547, 7.014], [8.669, -3.55, 7.162], [8.45, -0.747, 7.162], [6.712, -3.704, 7.443], [6.492, -0.901, 7.443], [4.732, -3.859, 7.647], [4.512, -1.056, 7.647], [9.426, 0.739, 7.807], [9.646, -2.063, 7.807], [14.764, -3.073, 7.95], [14.544, -0.27, 7.95], [12.799, -3.226, 8.217], [12.579, -0.424, 8.217], [10.829, -3.38, 8.471], [10.61, -0.578, 8.471], [15.505, 1.216, 8.6], [15.725, -1.587, 8.6], [2.624, 0.206, 8.758], [2.844, -2.597, 8.758], [0.658, 0.052, 9.023], [0.878, -2.751, 9.023], [16.894, -2.905, 9.287], [16.674, -0.103, 9.287], [4.023, -3.915, 9.418], [3.803, -1.112, 9.418], [8.696, 0.682, 9.549], [8.916, -2.121, 9.549], [6.727, 0.527, 9.82], [6.947, -2.275, 9.82], [4.761, 0.374, 10.117], [4.98, -2.426, 10.123], [10.08, -3.428, 10.256], [9.859, -0.631, 10.257], [14.718, 1.14, 10.321], [14.937, -1.664, 10.319], [12.746, 0.997, 10.614], [12.965, -1.806, 10.619], [10.794, 0.856, 10.941], [11.014, -1.945, 10.947], [16.112, -2.982, 10.968], [15.892, -0.185, 10.967], [3.315, -3.966, 11.17], [3.095, -1.17, 11.176], [1.316, -4.133, 11.298], [1.104, -1.35, 11.308], [16.866, 1.297, 11.562], [17.091, -1.5, 11.554], [4.069, 0.318, 11.931], [4.296, -2.476, 11.948], [9.334, -3.447, 11.994], [9.12, -0.672, 12.0], [7.357, -3.611, 12.254], [7.151, -0.825, 12.269], [5.439, -3.802, 12.579], [5.224, -0.972, 12.633], [10.004, 0.828, 12.726], [10.251, -1.973, 12.774], [15.335, -3.044, 12.678], [15.127, -0.265, 12.68], [13.363, -3.2, 12.995], [13.157, -0.39, 12.999], [11.379, -3.318, 13.408], [11.192, -0.469, 13.392], [16.073, 1.232, 13.297], [16.322, -1.562, 13.324], [3.229, 0.279, 13.593], [3.494, -2.6, 13.648], [1.277, 0.057, 13.498], [1.541, -2.774, 13.563], [17.513, -2.913, 13.784], [17.313, -0.075, 13.789], [14.284, -4.409, 15.279], [13.008, -2.114, 15.368], [11.849, -5.66, 15.368], [16.731, -3.171, 15.561], [15.322, -0.957, 15.503], [19.383, -1.882, 15.772], [18.24, -5.378, 15.679], [23.869, -3.009, 15.124], [22.088, -0.961, 15.196], [21.405, -3.943, 15.096], [26.058, -1.849, 14.537], [24.518, 0.181, 15.258], [28.249, -0.558, 15.25], [27.186, -3.993, 15.278], [13.824, -6.07, 17.286], [12.416, -3.882, 17.219], [10.949, -1.724, 17.274], [16.296, -4.888, 17.361], [14.815, -2.72, 17.276], [18.829, -3.674, 17.38], [17.258, -1.502, 17.391], [23.014, -4.656, 17.07], [21.359, -2.532, 17.297], [20.147, 0.005, 17.093], [25.379, -3.488, 17.172], [23.762, -1.376, 17.2], [27.784, -2.311, 17.241], [26.314, -0.168, 17.151], [14.366, -4.386, 19.176], [12.909, -2.184, 19.176], [11.891, -5.587, 19.176], [16.841, -3.185, 19.176], [15.384, -0.983, 19.176], [19.316, -1.984, 19.176], [18.298, -5.387, 19.176], [23.248, -2.985, 19.176], [21.791, -0.783, 19.176], [20.773, -4.186, 19.176], [25.723, -1.784, 19.176], [24.266, 0.418, 19.176], [28.198, -0.582, 19.176], [27.181, -3.986, 19.176], [13.857, -6.088, 21.07], [12.4, -3.886, 21.07], [10.943, -1.684, 21.07], [16.332, -4.887, 21.07], [14.875, -2.684, 21.07], [18.807, -3.686, 21.07], [17.35, -1.483, 21.07], [22.74, -4.686, 21.07], [21.282, -2.484, 21.07], [19.825, -0.282, 21.07], [25.214, -3.485, 21.07], [23.757, -1.283, 21.07], [27.69, -2.284, 21.07], [26.232, -0.082, 21.07]]}, "run_times": ["search of a film's placings with PET-MAD (144 atoms): 125 s on 16 vCPUs (Intel Xeon).", "r²SCAN+rVV10 relaxation of a slab, 5 runs (56 to 144 atoms): 29 to 736 s each on 16 vCPUs (AMD EPYC)."]}